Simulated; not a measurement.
{"formula": "Ba2MnPdO6", "space_group": "R-3m", "property": "magnetic ground state among collinear orders", "method": {"name": "r²SCAN+U (U = 1.7 eV on Mn)", "program": "dft", "known_error": "On oxides and halides with a U in our tests, it told rightly whether a magnet has a net moment or is an antiferromagnet in 158 of 184, missed measured ordered moments by 0.3 μB on average, and gave an order to 10 of 11 that really have none. Its competing phases and elements may have used one too. Put on one zero, their energies agreed within 0.13 meV per atom in nine of ten, but about one magnetic run in fifty ended in another state."}, "notes": ["The moments are spins alone, and a site's is that within a sphere whose radius is about 0.4 of its atom's shortest bond.", "A label such as Mn1 counts that element's sites, in the structure's order.", "In our tests on oxides, the gap in r²SCAN with a U missed measured ones by 0.5 eV on average, and was about as often too wide as too narrow."], "caution": "Some of these results are doubtful; see the notes after them.", "values": {"magnetic_order": "antiferromagnetic", "kind_of_order_is_decided_in_this_method": false, "net_moment_μB_per_formula_unit": 0.0, "site_moments_μB": {"Mn1": [2.65, -2.65], "Mn2": [2.58, -2.58]}, "list_of_orders": [{"order": "the ground state's order (spins opposed in 2/3 of the Mn1–Mn1 pairs at 5.72 Å and 2/3 of the Mn1–Mn2 pairs at 5.76 Å)", "energy_meV_per_magnetic_atom": -3.1}, {"order": "spins opposed in 2/3 of the Mn1–Mn1 pairs at 5.72 Å and half of the Mn1–Mn2 pairs at 5.76 Å", "energy_meV_per_magnetic_atom": -2.4}, {"order": "spins opposed in 2/3 of the Mn1–Mn1 pairs at 5.72 Å and 1/3 of the Mn1–Mn2 pairs at 5.76 Å", "energy_meV_per_magnetic_atom": -2.3}, {"order": "parallel spins", "energy_meV_per_magnetic_atom": 0}]}, "structure": {"cell": {"a": 5.717, "c": 28.336}, "sites": [["Ba", "6c", 0, 0, 0.1227], ["Ba", "6c", 0, 0, 0.2902], ["Mn", "3a", 0, 0, 0], ["Mn", "3b", 0, 0, 0.5], ["Pd", "6c", 0, 0, 0.4099], ["O", "18h", 0.149, 0.851, 0.4574], ["O", "18h", 0.1569, 0.8431, 0.04]], "relaxed_in": "r²SCAN+U (U = 1.7 eV on Mn)", "starting_structure": "a calculated one from the Alexandria database"}, "ground_state": {"method": "r²SCAN+U", "program": "dft", "energy_above_hull_meV_per_atom": 52}, "notes_on_the_results": {"notes": ["By their coarse meshes of k-points, the list's energies can be several meV off.", "The magnetic order is undecided, since the lowest states are too close to rank with confidence. One of them has a net moment of 2.2 μB per formula unit, and the values are for another. Spins are opposed in 2/3 of the Mn1–Mn1 pairs at 5.72 Å and in 2/3 of the Mn2–Mn2 pairs at 5.72 Å. The spins form alternating (110) layers, 2.9 Å apart.", "This is the lowest state found from eight collinear starts. The list's distances and energies, per Mn, are from rougher runs with fewer k-points, on the structure relaxed from parallel spins. With the full k-points, and relaxed only where that promised a gain, this state lies 3.1 meV per Mn below parallel spins. Relaxing this order promised next to no gain, so its structure is the one to which the parallel start relaxed. In the rougher runs, an opposed order at −2.4 meV per Mn has a gap in r²SCAN+U that is 0.10 eV wider than parallel spins'. The list leaves out further states, from −1.9 up."]}}